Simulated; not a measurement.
{"material": "amorphous As₃₀Se₃₉S₃₁", "family": "infrared chalcogenide glasses", "design": {"base": "S", "second": "Se", "second_percent": 39, "third": "As", "third_percent": 30, "fourth": null, "fourth_percent": 0}, "nominal_atomic_percent": {"As": 30.0, "S": 31.0, "Se": 39.0}, "method": "A learned potential (a NEP) cooled 6 melts of about 100 atoms (starting temperature 1200 K) at 0.7 K/ps, under 0.3 GPa, and another, PET-MAD, annealed them. r²SCAN+rVV10 then relaxed each glass's atoms and volume at 0 K. The melts were cooled under a load, which was chosen to bring six trial glasses near their measured densities. So fast a quench leaves more disorder than a real glass has, and the composition may really crystallise or unmix. VASP then calculated the cells in r²SCAN+rVV10 at one k-point, without spin. A cell counts as relaxed if no force is over 0.15 eV/Å. A learned potential proposes how the ions follow a strain or a field, and directions in which it slides are pinned. That can leave one cell's modulus a fifth too high. The moduli are Voigt's averages, an upper bound. Neighbours are counted within 0.4 Å of the sum of their covalent radii but not across four-membered rings, and their means are over the atoms. The mean bond length averages each kind of bond's median. The formation energy is from the elements' crystals and molecules, whose runs had their own cutoff and k-meshes, with no correction. The electrons' responses are plain r²SCAN's. The spectrum is of independent electrons on a finer mesh, with the empty bands raised by HSE06's shift. Tauc's line is fitted where α is 100,000 to 400,000 per cm. The index is at 1550 nm, from that spectrum alone. The index leaves out the defects' absorption, below the Tauc gap or under 0.25 eV in r²SCAN. A nearly gapless cell's index can be a fifth from the others'.", "check_against_measurements": {"summary": "Against measurements on chalcogenide films and glasses, this method's mean error, and its root-mean-square error in a change, were: density 3% low and 4% (32 cases, and 1 with no value); Young's modulus 14% low and 20% (32 cases); index 7% high and 11% (18 cases); dielectric constant κ 4% high and 24% (8 cases, and 2 with no value); Tauc gap 22% low and 29% (27 cases). Over amorphous materials of all sorts, they were 1% high and 2% for 50 bond lengths, and 1% high and 13% for 53 coordination numbers. Between like materials the Tauc gap did no better than predicting no change. There were too few cases to judge dielectric constant κ. No formation energy or thermal conductivity was compared.", "properties": {"density": {"bar": "met", "least_change_taken_as_resolved": "10%"}, "Young's modulus": {"bar": "missed, with an error in a change of 20%, against a bar of 13% and 44% for predicting no change", "least_change_taken_as_resolved": "22%"}, "refractive index": {"bar": "missed, with an error in a change of 11%, against a bar of 3.5% and 22% for predicting no change", "least_change_taken_as_resolved": "13%"}, "mean bond length": {"bar": "missed, with an error in a change of 2.7% among films, against a bar of 2% and 22% for predicting no change", "least_change_taken_as_resolved": "4%"}, "mean coordination number": {"bar": "missed, with an error in a change of 13% (15% among films), against a bar of 10% and 69% for predicting no change", "least_change_taken_as_resolved": "17%"}}, "failed": {"Tauc gap, between like materials": "an error in a change of 29%, against a bar of 9% and 24% for predicting no change"}}, "remarks": ["Tauc's line is fitted to the cells' mean r²SCAN spectrum of independent electrons, raised by that much, where α is 100,000 to 400,000 cm⁻¹."], "density_g_per_cm3": {"mean": 3.778, "standard_error": 0.029, "cells": 6}, "youngs_modulus_gpa": {"mean": 14.31, "standard_error": 0.69, "cells": 6}, "refractive_index": {"mean": 2.643, "standard_error": 0.019, "cells": 4}, "static_dielectric_constant": {"mean": 9.0, "standard_error": 0.516, "cells": 2}, "tauc_gap_ev": {"mean": 1.73, "standard_error": 0.039, "cells": 4}, "mean_coordination": {"mean": 2.293, "standard_error": 0.004, "cells": 6}, "mean_bond_length_angstrom": {"mean": 2.335, "standard_error": 0.001, "cells": 6}, "formation_energy_ev_per_atom": {"mean": -0.012, "standard_error": 0.004, "cells": 6}, "reuss_lower_bound_on_youngs_modulus_gpa": 13.1, "neighbours": {"As": {"S": {"number": 1.472, "median_distance_angstrom": 2.282}, "Se": {"number": 1.533, "median_distance_angstrom": 2.43}}, "S": {"As": {"number": 1.425, "median_distance_angstrom": 2.282}, "S": {"number": 0.237, "median_distance_angstrom": 2.045}, "Se": {"number": 0.328, "median_distance_angstrom": 2.217}}, "Se": {"As": {"number": 1.179, "median_distance_angstrom": 2.43}, "S": {"number": 0.261, "median_distance_angstrom": 2.217}, "Se": {"number": 0.547, "median_distance_angstrom": 2.356}}}, "spectrum": {"note": "Near and below the gap it includes the defect states that so fast a quench leaves.", "photon_energy_ev": [0.7, 1.2, 1.7, 2.2, 2.7, 3.2, 3.7, 4.2, 4.7], "epsilon_2": [5.129, 0.579, 0.285, 1.264, 3.817, 6.241, 7.731, 8.593, 8.614]}, "notes_on_the_results": {"remarks": ["Cell 2 gave no response to a field. Its gap in r²SCAN is under 0.25 eV, which is too narrow for a finite field.", "Cell 4 gave no response to a field. Its gap in r²SCAN is under 0.25 eV, which is too narrow for a finite field.", "HSE06's highest filled and lowest empty levels at Γ, which may be a defect's, lie 1.92, 0.21, 2.12, 0.26 eV apart in the cells. It puts the six levels on each side of the gap 0.55 eV further apart, on average, than r²SCAN does.", "The cells' own indices are 2.652, 2.656, 2.588, 2.675, and those cells' mean density is 3.820 g/cm³."]}, "run_times": ["melt and quench on a learned NEP in LAMMPS, and an anneal on PET-MAD-S 1.6, 6 runs (100 atoms): 839 to 1,032 s each on 4 vCPUs (AMD EPYC, Intel Xeon).", "r²SCAN+rVV10 relaxation in VASP, 6 runs (100 atoms): 621 to 4,978 s each on 16 vCPUs (AMD EPYC).", "r²SCAN response to a field in VASP, 2 runs (100 atoms): 971 to 1,330 s each on 16 vCPUs (Intel Xeon).", "r²SCAN+rVV10 force constants in VASP, 2 runs (100 atoms): 490 to 844 s each on 16 vCPUs (AMD EPYC).", "r²SCAN+rVV10 elastic constants in VASP, 6 runs (100 atoms): 1,010 to 1,518 s each on 16 vCPUs (AMD EPYC, Intel Xeon).", "HSE06 levels in VASP, 4 runs (100 atoms): 166 to 1,661 s each on 16 vCPUs (AMD EPYC, Intel Xeon).", "r²SCAN optical spectrum in VASP, 4 runs (100 atoms): 627 to 1,288 s each on 16 vCPUs (AMD EPYC, Intel Xeon).", "r²SCAN response to a field in VASP, with no result, 2 runs: 72 to 88 s each on 16 vCPUs (Intel Xeon)."]}